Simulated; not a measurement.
{"formula": "YSc3O6", "space_group": "Ia-3", "property": "effective masses", "method": {"name": "r²SCAN without spin–orbit coupling or phonons, as the bare bands' conductivity masses, averaged over each edge's carriers at 300 K", "program": "The DFT code and BoltzTraP2 26.3.1", "known_error": "We have no test on bands as narrow as its holes', whose masses depend strongly on the functional, and whose real carriers often hop as small polarons, while in our tests the electrons' masses of 12 semiconductors were 8% off HSE06's."}, "notes": ["The distance to the next band is the least at one k-point, among the states within 0.1 eV of the edge.", "Coordinates of k are in the reciprocal axes of the conventional cell.", "The remaining notes are on the crystal's structure and ground state.", "The gap in r²SCAN is typically 20 to 30% too narrow, by our tests."], "caution": "Some of these results are doubtful; see the notes after them.", "structure": {"cell": {"a": 10.032}, "sites": [["Y", "8a", 0, 0, 0], ["Sc", "24d", 0.2804, 0, 0.25], ["O", "48e", 0.1022, 0.1484, 0.6318]], "relaxed_in": "r²SCAN", "starting_structure": "an ordered model of a disordered alloy, made by putting other elements into a structure from the Materials Project or the Crystallography Open Database and relaxing it with the learned potential PET-OMat"}, "values": {"electron_mass_mₑ": 1.1, "electron_density_of_states_mass_mₑ": 1.1, "effective_density_of_conduction_states_at_300_K_per_cm3": 2.8e+19, "conduction_bottom_at": "Γ", "distance_to_the_next_conduction_band_eV": 0.61, "hole_mass_mₑ": 3.4, "hole_density_of_states_mass_mₑ": 8.0, "effective_density_of_valence_states_at_300_K_per_cm3": 5.7e+20, "valence_top_at": "near k = (0.8, 0, 0)", "distance_to_the_next_valence_band_eV": 0.0}, "ground_state": {"method": "r²SCAN", "program": "dft", "energy_above_hull_meV_per_atom": 33, "magnetic_order": "none"}, "notes_on_the_results": {"notes": ["HSE06 puts the valence top at H, so the holes' masses may differ from these."]}, "run_times": {"this_property": ["r²SCAN single point with band energies, 6 runs (40 atoms, 3×3×3 k-mesh): from 9 s (bands at 11 k-points) to 62 s (bands at 320 k-points) on 16 vCPUs (AMD EPYC), summing to 3.2 min.", "r²SCAN single point with band energies (40 atoms, 3×3×3 k-mesh, bands at 1 k-point): 11 s on 4 vCPUs (AMD EPYC).", "BoltzTraP2, band interpolation and Boltzmann transport (40 atoms, 13 bands, 337 irreducible k-points): 8 s on 4 vCPUs (Intel Xeon).", "Together these used 53 vCPU-minutes."]}}